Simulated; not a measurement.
{"formula": "Sr4P2O", "space_group": "Cmce", "property": "electric field gradients and quadrupole couplings", "method": {"name": "r²SCAN+rVV10", "program": "dft", "known_error": "In our tests on 74 crystals, 83 quadrupole couplings of various elements lay typically 10% from the measured ones, and within 25% four times in five, though small ones can be far off."}, "notes": ["The gradients are for atoms at rest. Vzz is the tensor's principal value of largest size. A coupling is the size of eQVzz/h, for the isotope's tabulated quadrupole moment Q (Stone, IAEA, INDC(NDS)-0833, 2021). A site's number counts its element's sites in the structure's order.", "The remaining notes are on the crystal's structure and ground state.", "The gap in r²SCAN+rVV10 is typically 20 to 30% too narrow, by our tests."], "structure": {"cell": {"a": 6.746, "b": 15.853, "c": 6.839}, "sites": [["Sr", "8e", 0.25, 0.0085, 0.25], ["Sr", "8f", 0, 0.1749, 0.9674], ["P", "8f", 0, 0.1351, 0.5099], ["O", "4a", 0, 0, 0]], "relaxed_in": "r²SCAN+rVV10", "starting_structure": "a calculated one from the Alexandria database"}, "values": {"sites": {"Sr1": {"Vzz_1e21_V_per_m2": -12.9, "asymmetry": 0.02, "isotope": "87Sr", "quadrupole_coupling_size_MHz": 95.4, "highest_NQR_line_MHz": 15.9}, "Sr2": {"Vzz_1e21_V_per_m2": -5.53, "asymmetry": 0.12, "isotope": "87Sr", "quadrupole_coupling_size_MHz": 40.8, "highest_NQR_line_MHz": 6.79}, "P": {"Vzz_1e21_V_per_m2": -2.52, "asymmetry": 0.07}, "O": {"Vzz_1e21_V_per_m2": 4.53, "asymmetry": 0.03, "Vzz_axis": "along b", "isotope": "17O", "quadrupole_coupling_size_MHz": 2.8, "highest_NQR_line_MHz": 0.84}}}, "ground_state": {"method": "r²SCAN+rVV10", "program": "dft", "energy_above_hull_meV_per_atom": 0, "magnetic_order": "none"}, "notes_on_the_results": {"notes": ["Among the atoms of O, Vzz lies along 2 different directions.", "By Löwdin's projections, O's p orbital along the axis of Vzz holds 1.62 electrons, and the two across it 1.69 each on average. These counts move charge from anions to cations, so they compare only between sites with like neighbours, and to about 0.03 electron. In our tests an imbalance of under 0.2 electron followed the gradient poorly."]}, "run_times": {"this_property": ["r²SCAN+rVV10 single point with electric field gradients (14 atoms, 120 k-points): 22 s on 4 vCPUs (AMD EPYC).", "r²SCAN+rVV10 single point (14 atoms, 120 k-points): 29 s on 4 vCPUs (AMD EPYC).", "Together these used 3.4 vCPU-minutes."]}}